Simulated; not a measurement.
{"formula": "BaCu3InS4", "space_group": "Ama2", "property": "band gap", "method": {"name": "HSE06, without phonons or spin–orbit coupling, but for the values that name the coupling", "program": "dft", "known_error": "In our tests on 80 compounds of Cu or Ag, HSE06 missed the measured gap by 0.35 eV on average, and was usually too narrow."}, "structure": {"cell": {"a": 10.557, "b": 10.763, "c": 6.684}, "sites": [["Ba", "4a", 0, 0, 0], ["Cu", "4b", 0.25, 0.1126, 0.2976], ["Cu", "8c", 0.1234, 0.2136, 0.5879], ["In", "4b", 0.25, 0.3653, 0.0888], ["S", "4b", 0.25, 0.0754, 0.7508], ["S", "4b", 0.25, 0.4056, 0.7296], ["S", "8c", 0.0738, 0.248, 0.2547]], "relaxed_in": "r²SCAN", "starting_structure": "a calculated one from the Open Quantum Materials Database"}, "values": {"band_gap_eV": 2.03, "gap_type": "direct", "valence_top_at": "Γ", "conduction_bottom_at": "Γ", "least_direct_gap_eV": 2.03, "band_gap_with_spin_orbit_eV": 2.03}, "measured": ["Measured: band gap 2.02 eV (UV-vis diffuse reflectance)."], "ground_state": {"method": "r²SCAN", "program": "dft", "energy_above_hull_meV_per_atom": 12, "band_gap_eV": 1.15, "magnetic_order": "none"}, "notes_on_the_results": {"notes": ["Spin–orbit coupling doesn't change the gap in r²SCAN on this structure, and so is taken not to change HSE06's."]}, "run_times": {"this_property": ["HSE06 single point with band energies (18 atoms, 63 k-points, bands at 1 k-point): 1.7 min on 16 vCPUs (AMD EPYC).", "r²SCAN+SOC single point with band energies (18 atoms, 32 k-points, with a search for the band edges over many further k-points): 1.7 min on 16 vCPUs (Intel Xeon).", "Together these used 54 vCPU-minutes.", "Of these, the runs added for a study of the band edges with spin–orbit coupling (methods run: r²SCAN+SOC) used 27 vCPU-minutes.", "A calculation may also rest on runs that weren't added for it."]}}